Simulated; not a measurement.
{"formula": "K2TlPbCl6", "space_group": "P2_1/c", "property": "electric field gradients and quadrupole couplings", "method": {"name": "r²SCAN+rVV10", "program": "dft", "known_error": "In our tests on 74 crystals, none a known magnet or with a U, 83 quadrupole couplings lay typically 10% from the measured ones, but small ones can be far off, and in four salts with nearly degenerate d orbitals Fe's Mössbauer splittings were mostly 1.6 to 3 times too large."}, "notes": ["The gradients are for atoms at rest. Vzz is the tensor's principal value of largest size. A coupling is the size of eQVzz/h, for the isotope's tabulated quadrupole moment Q (Stone, IAEA, INDC(NDS)-0833, 2021). A site's number counts its element's sites in the structure's order.", "Spin–orbit coupling is left out, which can move the gradients at and beside Tl and Pb. In our tests it moved some heavy elements' by next to nothing, and Bi's in Bi₂Se₃ by over half.", "We haven't compared a gradient at Tl and Pb with measurement, so the known error doesn't cover it.", "The gradients are those of the magnetic state, whose order, uneven filling of the orbitals or slight distortion can give a site a gradient or an asymmetry that the structure's symmetry forbids. Where it makes a site's atoms differ, the largest is given. An NQR line leaves out the hyperfine field of that order, which would split it.", "The remaining notes are on the crystal's structure and ground state.", "Without a U, r²SCAN+rVV10 can turn an insulating oxide or halide with moments into a metal.", "r²SCAN+rVV10 can give a metal moments that are too large, or that the real one lacks, and can choose the wrong order."], "caution": "Some of these results are doubtful; see the notes after them.", "structure": {"cell": {"a": 7.21, "b": 7.876, "c": 12.723, "beta": 123.77}, "sites": [["K", "4e", 0.2135, 0.0889, 0.7484], ["Tl", "2a", 0, 0, 0], ["Pb", "2d", 0.5, 0, 0.5], ["Cl", "4e", 0.119, 0.191, 0.4372], ["Cl", "4e", 0.2542, 0.6926, 0.4363], ["Cl", "4e", 0.377, 0.0435, 0.2486]], "relaxed_in": "r²SCAN+rVV10", "starting_structure": "a calculated one from the Alexandria database"}, "values": {"sites": {"K": {"Vzz_1e21_V_per_m2": -0.94, "asymmetry": 0.76, "isotope": "39K", "quadrupole_coupling_size_MHz": 1.37, "highest_NQR_line_MHz": 0.746}, "Tl": {"Vzz_1e21_V_per_m2": 2.4, "asymmetry": 0.61}, "Pb": {"Vzz_1e21_V_per_m2": 2.11, "asymmetry": 0.86}, "Cl1": {"Vzz_1e21_V_per_m2": 10.0, "asymmetry": 0.08, "Vzz_axis": "at 24° to its shortest bond (to Pb)", "isotope": "35Cl", "quadrupole_coupling_size_MHz": 19.8, "highest_NQR_line_MHz": 9.9}, "Cl2": {"Vzz_1e21_V_per_m2": 10.6, "asymmetry": 0.07, "Vzz_axis": "at 17° to its shortest bond (to Tl)", "isotope": "35Cl", "quadrupole_coupling_size_MHz": 20.9, "highest_NQR_line_MHz": 10.4}, "Cl3": {"Vzz_1e21_V_per_m2": 10.0, "asymmetry": 0.25, "Vzz_axis": "at 16° to its shortest bond (to Tl)", "isotope": "35Cl", "quadrupole_coupling_size_MHz": 19.8, "highest_NQR_line_MHz": 9.99}}}, "ground_state": {"method": "r²SCAN+rVV10", "program": "dft", "energy_above_hull_meV_per_atom": 75, "magnetic_order": "antiferromagnetic"}, "notes_on_the_results": {"notes": ["By Löwdin's projections, Cl1's p orbital along the axis of Vzz holds 1.70 electrons, and the two across it 1.92 each on average; Cl2's p orbital along the axis of Vzz holds 1.69 electrons, and the two across it 1.92 each on average; Cl3's p orbital along the axis of Vzz holds 1.69 electrons, and the two across it 1.92 each on average. These counts move charge from anions to cations, so they compare only between sites with like neighbours, and to about 0.03 electron. In our tests such counts followed large changes of a gradient, but not always those of about 10%.", "At K, Tl and Pb, a coarser mesh of k-points may change the gradient by up to a quarter, or by 0.04 × 10²¹ V/m² where it is small.", "Where the asymmetry is near 1, Vzz's sign and axis say little."]}, "run_times": {"this_property": ["r²SCAN+rVV10 single point with electric field gradients, 2 runs (40 atoms, spin-polarised): 2.5 min (48 k-points) and 3.0 min (96 k-points) on 16 vCPUs (Intel Xeon).", "r²SCAN+rVV10 single point (40 atoms, 80 k-points, spin-polarised): 5.3 min on 16 vCPUs (Intel Xeon).", "Together these used 2.9 vCPU-hours."]}}